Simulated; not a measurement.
{"formula": "Zr2TeS3", "space_group": "C2/m", "property": "lattice thermal conductivity", "of": {"temperature_K": 600}, "method": {"name": "the phonons' Boltzmann equation with three-phonon, four-phonon and isotope scattering, and wave-like tunnelling between branches, on forces from r²SCAN+rVV10", "program": "The DFT code, phono3py 4.13 and FourPhonon 1.3, with our own scripts for the force constants", "known_error": "In our test of r²SCAN+rVV10 near 300 K on 14 crystals of layers or chains, and none of molecules, it was typically a factor of 1.4 from the measured value, and mostly too high."}, "notes": ["Te and S are ordered here on sites with like surroundings, over which a real sample may mix them at random. The conductivity is the ordered model's. Scattering by disorder is left out, so the disordered alloy's may be several times lower, above all where it mixes unlike masses.", "The conductivity is a mean over directions, for the perfect lattice as it is at 0 K, whether or not that survives to this temperature.", "The force constants were fitted to the forces in 118 randomly displaced supercells, without the long-range forces of Born charges, for which the crystal's gap in r²SCAN+rVV10 is too narrow.", "Across weak bonds the value is the least sure: in three layered crystals, other random supercells moved it by 11 to 24%, and the ratio of the best direction to the worst by up to 37%.", "The strongest bonds set the cubic forces' share, which says little of a loosely held atom.", "The carriers' medians are weighted by the heat that each mode carries, and that of the free path needn't be the product of the other two. These medians follow whichever modes still carry the heat, so more scattering can raise them.", "The carriers' speed along a direction is only its part that way, and the figures that name no direction are of the mean.", "Branches are counted from the lowest at each wavevector.", "The phonons' mesh has 750 wavevectors, and a listed mode's share of the heat is that of all its equivalent wavevectors together. The modes nearest Γ also stand for the longer waves that the mesh misses, so their shares, and those of the lowest frequencies, depend on the mesh.", "Tunnelling between branches is in the conductivity, and is left out of the shares of the heat and of the medians.", "An element's sites are numbered in the order in which the structure lists them.", "Wavevectors q are in the reciprocal axes of the conventional cell.", "The values leave out spin–orbit coupling."], "caution": "Some of these results are doubtful; see the notes after them.", "values": {"conductivity_W_per_m_K": 2.6, "conductivity_by_axis_W_per_m_K": {"a": 1.1, "b": 4.2, "c": 2.9}, "principal_conductivities_W_per_m_K": [0.58, 2.9, 4.2], "isotopically_pure_conductivity_W_per_m_K": 2.6, "conductivity_in_100_nm_grains_W_per_m_K": 1.9, "conductivity_by_axis_within_one_100_nm_grain_W_per_m_K": {"a": 0.75, "b": 3.2, "c": 2.0}, "frequency_below_which_heat_is_carried_in_100_nm_grains_cm-1": {"50%": 49, "90%": 125}, "percent_of_heat_by_the_lowest_three_branches_in_100_nm_grains": 52, "lattice_thermal_diffusivity_mm2_per_s": 1.6, "isochoric_heat_capacity_MJ_per_m3_K": 1.59, "heat_carriers": {"median_free_path_nm": 27, "median_speed_km_per_s": 2.6, "median_lifetime_ps": 11, "percent_of_heat_capacity_that_carries_half_the_heat": 1.0}, "heat_carriers_along_the_best_direction": {"median_speed_km_per_s": 2.1, "median_lifetime_ps": 8.0, "percent_of_heat_capacity_that_carries_half_the_heat": 1.1}, "heat_carriers_along_the_worst_direction": {"median_speed_km_per_s": 1.3, "median_lifetime_ps": 21, "percent_of_heat_capacity_that_carries_half_the_heat": 0.14}, "frequency_below_which_heat_is_carried_cm-1": {"50%": 40, "90%": 109}, "percent_of_heat_by_frequency_cm-1": {"0 to 20": 15, "20 to 40": 35, "40 to 60": 21, "60 to 80": 9, "80 to 100": 8, "100 to 120": 4, "120 to 140": 3, "over 140": 5}, "percent_of_heat_by_branch": {"1": 16, "2": 21, "3": 26, "4": 5, "5": 8, "6": 3, "7 to 36": 21}, "modes_that_carry_the_most_heat": [{"branch": 3, "at": "q = (0, 0, 1/5)", "equivalent_wavevectors": 2, "frequency_cm-1": 26, "speed_km_per_s": 4.8, "lifetime_ps": 49, "percent_of_heat": 3.2}, {"branch": 3, "at": "q = (1/5, 1/15, 0)", "equivalent_wavevectors": 4, "frequency_cm-1": 31, "speed_km_per_s": 4.8, "lifetime_ps": 23, "percent_of_heat": 2.6}, {"branch": 3, "at": "q = (1/5, 0, −1/5)", "equivalent_wavevectors": 2, "frequency_cm-1": 26, "speed_km_per_s": 4.8, "lifetime_ps": 37, "percent_of_heat": 2.3}, {"branch": 2, "at": "q = (1/5, 0, −1/5)", "equivalent_wavevectors": 2, "frequency_cm-1": 16, "speed_km_per_s": 3.0, "lifetime_ps": 83, "percent_of_heat": 2.1}, {"branch": 3, "at": "q = (0, 1/15, 0)", "equivalent_wavevectors": 2, "frequency_cm-1": 30, "speed_km_per_s": 5.0, "lifetime_ps": 24, "percent_of_heat": 1.9}, {"branch": 3, "at": "q = (1/5, 1/15, −1/5)", "equivalent_wavevectors": 4, "frequency_cm-1": 40, "speed_km_per_s": 4.7, "lifetime_ps": 16, "percent_of_heat": 1.8}, {"branch": 2, "at": "q = (0, 1/15, 0)", "equivalent_wavevectors": 2, "frequency_cm-1": 19, "speed_km_per_s": 3.1, "lifetime_ps": 53, "percent_of_heat": 1.7}, {"branch": 2, "at": "q = (1/5, 1/15, 0)", "equivalent_wavevectors": 4, "frequency_cm-1": 20, "speed_km_per_s": 3.0, "lifetime_ps": 37, "percent_of_heat": 1.7}], "heat_capacity_weighted_anharmonic_linewidth_percent_of_frequency": 5.7, "cubic_forces_at_classical_thermal_displacements_percent_of_harmonic": 25, "four_phonon_percent_of_heat_carrying_phonons_scattering": 12, "tunnelling_percent_of_conductivity": 8}, "structure": {"cell": {"a": 14.169, "b": 3.753, "c": 12.967, "beta": 117.4}, "sites": [["Zr", "4i", 0.2526, 0, 0.1232], ["Zr", "4i", 0.2458, 0, 0.6203], ["Te", "4i", 0.1009, 0, 0.2159], ["S", "4i", 0.139, 0, 0.7347], ["S", "4i", 0.3622, 0, 0.5125], ["S", "4i", 0.3618, 0, 0.014]], "relaxed_in": "r²SCAN+rVV10", "starting_structure": "a calculated one from the Alexandria database"}, "ground_state": {"method": "r²SCAN+rVV10", "program": "dft", "energy_above_hull_meV_per_atom": 12, "magnetic_order": "none"}, "notes_on_the_results": {"notes": ["The direction of the lowest principal value lies along the normal to b and c.", "The conductivity would be 15% higher without four-phonon scattering, and 3% lower in the relaxation-time approximation.", "Our own correction for the longest sound waves, which phono3py's mesh samples poorly, gives 11% of the conductivity.", "The grains' walls are taken to scatter every phonon. The conductivity in grains includes 0.21 W/(m K) of tunnelling, which was calculated again with the walls' scattering added to the modes' widths. The values by axis within one grain include tunnelling.", "Tunnelling isn't calculated again for the mean values without four-phonon scattering and with one isotope of each element, but is held at 0.20 W/(m K).", "By the fitted force constants, the lowest optical mode at Γ is 50 cm⁻¹, with 46% of its kinetic energy on Zr (26% on Zr1 and 20% on Zr2), 37% on Te and 17% on S; and the lowest mode of the waves that double the cell, at q = (0, 0, 1/2), is 18 cm⁻¹, moving the atoms mostly along a, with 45% of its kinetic energy on Zr (36% on Zr1), 30% on Te and 24% on S (13% on S3). Under 40 cm⁻¹ the fit can be off by tens of cm⁻¹, and can hide a weak instability. A mode can be low because its atoms are heavy, so these shares needn't show which atom is held most loosely.", "At 600 K its phonons are strongly damped. Heat then also shifts their frequencies, which is left out, and can change the value by a third or more.", "A separate calculation of its harmonic spectrum, by frozen waves, found no imaginary mode at its own wavevectors.", "The remaining notes are on the crystal's structure and ground state.", "In r²SCAN+rVV10, a gap as narrow as this crystal's is often half the real one, or less."]}, "run_times": {"this_property": ["Drawing of randomly displaced supercells: 1 s on 4 vCPUs (AMD EPYC).", "r²SCAN+rVV10 single point, 122 runs: from 12 s (36 atoms, 18 k-points) to 82 s (60 atoms, 24 k-points) on 16 vCPUs, summing to 65 min.", "phono3py and FourPhonon, phonon Boltzmann transport with three-phonon scattering and randomly sampled four-phonon processes, after a fit of force constants to given forces (12 atoms, 750 three-phonon q-points): 9.6 min on 16 vCPUs (AMD EPYC).", "Together these used 20 vCPU-hours."]}}